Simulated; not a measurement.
{"formula": "Ca5YAg6", "space_group": "Cmmm", "property": "optical response and colour of a metal", "method": {"name": "r²SCAN", "program": "dft", "known_error": "In our tests on 21 metals, its reflectance near 633 nm missed the measured one by 4 percentage points in the median, but by 19 to 28 in copper, TiN and AuAl₂, and in an earlier test by 38 in VN."}, "notes": ["The spectrum is that of independent particles, without local fields or spin–orbit coupling. The free electrons' damping isn't calculated, but taken as 0.1 eV. The transitions between bands are smeared by 0.1 eV, and their lifetimes, which would smooth peaks and dips, are left out.", "A reflectance is a flat surface's at normal incidence, and the colour is that of its mirror reflection in daylight. They and ε are means over polarisations. The film is free-standing and has that mean ε, and the sunlight is AM1.5G. The sphere is far smaller than the wavelength, and a value for a range is a mean over photon energy. The dip is the lowest clear local minimum from 390 to 750 nm, and its place is only rough.", "r²SCAN puts the filled d bands of Ag too high, so any transitions from them begin too low, in a true metal by some tenths of an eV.", "The lowest plasmon is taken as the first energy at which ε₁ rises through zero with an ε₂ under 2, or under 5 if that zero is sharp. The strongest peak of energy loss can lie far higher."], "values": {"unscreened_plasma_energy_of_free_electrons_eV": 5.04, "least_unscreened_plasma_energy_over_polarisations_eV": 4.56, "polarisation_of_plasmon_and_onset": "along c", "lowest_plasmon_eV": 7.16, "interband_onset_eV": null, "reflectance_percent": {"450 nm": 46, "550 nm": 62, "633 nm": 57, "650 nm": 55}, "permittivity_at_633_nm": {"ε1": -5.6, "ε2": 10}, "dip_in_reflectance": {"wavelength_nm": 670, "reflectance_percent": 53}, "interband_ε2": {"0.5 eV": 54, "0.75 eV": 16, "1 eV": 7.0, "1.25 eV": 4.3, "1.5 eV": 4.2, "2 eV": 9.8, "3 eV": 4.2, "5 eV": 3.0}, "plasmonic_quality_−ε1/ε2_at_633_nm": 0.54, "colour_CIELAB": {"L*": 82, "a*": -6, "b*": 14, "C*": 15}, "sunlight_absorbed_by_an_opaque_piece_percent": 31, "daylight_through_a_10_nm_film_percent": 48, "width_of_hyperbolic_range_eV": 0.0, "absorption_of_a_small_sphere_in_water_um2_per_um3": {"400 to 700 nm": 45, "700 to 1350 nm": 8.6}, "mean_interband_ε2_from_800_to_2500_nm": 13}, "structure": {"cell": {"a": 5.198, "b": 15.642, "c": 7.301}, "sites": [["Ca", "2a", 0, 0, 0], ["Ca", "4i", 0, 0.3343, 0], ["Ca", "4j", 0, 0.3315, 0.5], ["Y", "2d", 0, 0, 0.5], ["Ag", "4l", 0, 0.5, 0.2683], ["Ag", "8n", 0, 0.1613, 0.2534]], "relaxed_in": "r²SCAN", "starting_structure": "a calculated one from the Alexandria database"}, "ground_state": {"method": "r²SCAN", "program": "dft", "energy_above_hull_meV_per_atom": 27, "magnetic_order": "none"}, "notes_on_the_results": {"notes": ["The free electrons' plasma energy is 5.04 eV (5.1 along a, 4.6 along b and 5.4 along c). The plasmon is given for light polarised along c, where the crystal conducts best. That polarisation's ε₁ first rises through zero at 3.92 eV, but with an ε₂ of 3.7 that is too damped to count as a plasmon. With such a loss a zero counts only if its width is under a fifth of its energy, and this one's width is 2.25 eV. The lowest zero that is sharp, or has little loss, is the plasmon at 7.16 eV. By axis, the lowest plasmons are: none under 8 eV (a zero at 3.93 eV is too damped) along a, none under 8 eV (a zero at 3.89 eV is too damped) along b and 7.16 eV (a zero at 3.92 eV is too damped) along c.", "Up to 8 eV, the mean ε₂ of the transitions between bands has local peaks of 10 at 2.0 eV, 5.1 at 4.5 eV and 4.1 at 6.1 eV. For light polarised along c, the ε₂ of the transitions between bands is already over 1 at 0.3 eV, the lowest energy that is looked at, so no onset is given. A clear window, in which it stays under 1 just above the plasmon, is looked for only where the plasmon lies under 5 eV.", "At 633 nm, depending on the polarisation, it reflects 54% along a, 57% along b and 59% along c, a contrast of 4 points by the unrounded values.", "Between 0.5 and 5 eV, a small sphere of it in water absorbs with its most prominent peak at 4.84 eV, where its cross-section for each volume is 95 μm² per μm³ and ε is −1.0 + 3.7i. The sphere's plasmon needs ε₁ near −3.5 and a small ε₂.", "From 6.11 eV to 6.17 eV, ε₁ is negative for one polarisation and positive for another, and that is the widest of several such stretches. But to count as hyperbolic it has to be larger in size than ε₂ in both, and no such range is 0.05 eV wide. Within that stretch it comes nearest at 6.15 eV, where ε is −0.16 + 4.1i along a, 0.02 + 4.1i along b and 0.13 + 4.1i along c."]}, "run_times": {"this_property": ["r²SCAN single point with independent-particle optics (12 atoms, 192 k-points, 96-point k-mesh for the optics, 203 bands, k·p interpolation between the k-points): 2.4 min on 4 vCPUs (AMD EPYC)."]}}